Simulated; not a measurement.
{"formula": "La2Ag2Ti3O10", "space_group": "I4/mmm", "property": "orbital make-up of the electronic states", "method": {"name": "r²SCAN, with Löwdin's projections of the states", "program": "our DFT code", "known_error": "In our tests on 61 crystals, our DFT code and VASP agreed within 0.05 eV on a centre and 1 point on a share nine times in ten, but another choice of orbitals often changes a share by 10 to 60% of itself, and typically moves a centre by 0.1 eV, or by 0.3 for an early metal's d and 0.7 for a metal's p."}, "notes": ["Our DFT code projects the states on free atoms' orbitals, made orthogonal by Löwdin's method, and our own script averages over energy, so counts and shares are approximate.", "A shell's centre is the mean energy of the middle 80% of its filled states, over all its element's atoms, and its marks are the means around their 10% and 90% points. Its count includes its share of the bonds, so a formally empty shell has one too.", "What a shell has below the lowest energy that is counted, as in the 2s bands of N, O and F, is left out, so its count can be short.", "Energies are from the valence-band top, and states are counted down to −12 eV. A shell may have gaps between its marks, so its centre is a mean and needn't be a level. Weight in a distant band can pull a mark far out, and the centre too.", "The shares of the highest filled and the lowest empty state are means over any states that are degenerate with them. Those within 0.3 eV can differ, since a flatter band nearby can outweigh that state.", "The rest of the states lies in shells that aren't named, such as most elements' outer s, or in no orbital, as between the atoms. Most metals' empty p shells aren't projected on, so their neighbours' counts and shares take in part of that weight.", "The d shell of La is wide enough to take in part of the neighbours' states, so its weight in the filled states can be too high.", "The f shell of La is empty in the free atom, so its count is mixed in from other states, and its weight in the filled states depends much on the projection.", "The remaining notes are on the crystal's structure and ground state.", "r²SCAN puts Cu's and Ag's filled d levels too high, so such a compound's gap is typically 0.8 to 1.5 eV too narrow, and can close."], "structure": {"cell": {"a": 3.837, "c": 28.823}, "sites": [["Ag", "4e", 0, 0, 0.2869], ["La", "4e", 0, 0, 0.4253], ["Ti", "2a", 0, 0, 0], ["Ti", "4e", 0, 0, 0.1474], ["O", "4c", 0, 0.5, 0], ["O", "4e", 0, 0, 0.067], ["O", "4e", 0, 0, 0.2081], ["O", "8g", 0, 0.5, 0.1322]], "relaxed_in": "r²SCAN", "starting_structure": "a measured one from the Crystallography Open Database"}, "values": {"filled_shells": {"Ag 4d": {"electrons_per_atom": 9.9, "centre_eV": -1.4, "lower_mark_eV": -3.1, "upper_mark_eV": -0.3}, "La 5d": {"electrons_per_atom": 1.1, "centre_eV": -3.1, "lower_mark_eV": -4.6, "upper_mark_eV": -1.2}, "La 4f": {"electrons_per_atom": 0.2, "centre_eV": -2.03, "lower_mark_eV": -4.0, "upper_mark_eV": -0.7}, "Ti 3d": {"electrons_per_atom": 2.0, "centre_eV": -3.53, "lower_mark_eV": -4.6, "upper_mark_eV": -1.3}, "O 2p": {"electrons_per_atom": 4.9, "centre_eV": -2.57, "lower_mark_eV": -4.3, "upper_mark_eV": -0.7}}, "shares_within_0.3_eV_of_the_valence_band_top_percent": {"Ag 4d": 51, "O 2p": 42, "Ti 3d": 4, "the rest": 2}, "shares_within_0.3_eV_of_the_conduction_band_bottom_percent": {"Ti 3d": 91, "La 5d": 3, "O 2p": 3, "La 4f": 2}, "shares_of_the_highest_filled_state_percent": {"Ag 4d": 53, "O 2p": 41, "Ti 3d": 5, "the rest": 1}, "shares_of_the_lowest_empty_state_percent": {"Ti 3d": 94, "La 5d": 3, "La 4f": 2}}, "ground_state": {"method": "r²SCAN", "program": "our DFT code", "energy_above_hull_meV_per_atom": 38, "magnetic_order": "none"}, "run_times": {"this_property": ["Our DFT code, r²SCAN single point with density of states (17 atoms, 7×7×7 k-mesh, 15×15×15 k-mesh for the density of states): 30 s on 16 vCPUs (AMD EPYC)."]}}